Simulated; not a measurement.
{"formula": "TlBr2", "space_group": "I4_1/a", "property": "electric field gradients and quadrupole couplings", "method": {"name": "r²SCAN+rVV10", "program": "dft", "known_error": "In our tests on 74 crystals, 83 quadrupole couplings of various elements lay typically 10% from the measured ones, and within 25% four times in five, though small ones can be far off."}, "notes": ["The gradients are for atoms at rest. Vzz is the tensor's principal value of largest size. A coupling is the size of eQVzz/h, for the isotope's tabulated quadrupole moment Q (Stone, IAEA, INDC(NDS)-0833, 2021). A site's number counts its element's sites in the structure's order.", "Spin–orbit coupling is left out, which can move the gradients at and beside Tl. In our tests it moved some heavy elements' by next to nothing, and Bi's in Bi₂Se₃ by over half.", "We haven't compared a gradient at Tl1 and Tl2 with measurement, so the known error doesn't cover it.", "The remaining notes are on the crystal's structure and ground state.", "The gap of a halide in r²SCAN+rVV10 is typically 25 to 35% too narrow, by our tests."], "values": {"sites": {"Tl1": {"Vzz_1e21_V_per_m2": 0.101, "asymmetry": 0.0}, "Tl2": {"Vzz_1e21_V_per_m2": 5.71, "asymmetry": 0.0}, "Br": {"Vzz_1e21_V_per_m2": 43.9, "asymmetry": 0.15, "Vzz_axis": "towards a neighbouring Tl", "isotope": "79Br", "quadrupole_coupling_size_MHz": 328, "highest_NQR_line_MHz": 164}}}, "structure": {"origin_choice": 2, "cell": {"a": 7.253, "c": 16.054}, "sites": [["Tl", "4a", 0, 0.25, 0.125], ["Tl", "4b", 0, 0.25, 0.625], ["Br", "16f", 0.1685, 0.0004, 0.2869]], "relaxed_in": "r²SCAN+rVV10", "starting_structure": "a calculated one from the Alexandria database"}, "ground_state": {"method": "r²SCAN+rVV10", "program": "dft", "energy_above_hull_meV_per_atom": 5, "magnetic_order": "none"}, "notes_on_the_results": {"notes": ["Among the atoms of Br, Vzz lies along 4 different directions.", "By Löwdin's projections, Br's p orbital along the axis of Vzz holds 1.52 electrons, and the two across it 1.89 each on average. These counts move charge from anions to cations, so they compare only between sites with like neighbours, and to about 0.03 electron. In our tests such counts followed large changes of a gradient, but not always those of about 10%."]}, "run_times": {"this_property": ["r²SCAN+rVV10 single point with electric field gradients (12 atoms, 5×5×5 k-mesh): 28 s on 4 vCPUs (Intel Xeon).", "r²SCAN+rVV10 single point (12 atoms, 5×5×5 k-mesh): 39 s on 4 vCPUs (Intel Xeon).", "Together these used 4.5 vCPU-minutes."]}}